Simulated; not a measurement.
{"formula": "TiPd2Pt9", "space_group": "P4/mmm", "property": "relaxed structure and formation energy", "method": {"name": "r²SCAN", "program": "dft", "known_error": "On alloys and other crystals with few anions or none in our tests, it missed measured formation enthalpies by 0.05 eV per atom and volumes by 1.5% on average. Its competing phases and elements may have used any of our builds. Put on one zero, their energies agreed within 0.13 meV per atom in nine of ten, but about one magnetic run in fifty ended in another state."}, "notes": ["A learned potential took the relaxation's first steps, and DFT finished it. No distortion of lower symmetry was looked for, except any that an order of spins or orbitals brings, so the crystal may be unstable against one.", "The values with spin–orbit coupling rest on a further run, with no atom moved. All the others leave it out.", "The hull is built from a list of measured and predicted phases of these elements, in the same method. Most of those were relaxed by a learned potential and then loosely by DFT, which in a few left the potential's cell as it was.", "In our tests the cohesive energies of 22 transition metals missed by 0.4 eV per atom on average, and a compound carries its elements' errors in proportion.", "The states at the Fermi level are averaged over about 0.1 eV.", "A label such as Pt1 counts that element's sites, in the structure's order.", "The formation energy is relative to ω-Ti (lower in r²SCAN than its usual form), fcc Pd (ferromagnetic in r²SCAN, unlike the real metal; the moments lower that metal by about 10 meV per Pd atom) and fcc Pt.", "Our list of phases has no other structure of this formula, so none was compared."], "values": {"formation_energy_eV_per_atom": -0.357, "energy_above_hull_meV_per_atom": 17, "cohesive_energy_eV_per_atom": 5.69, "band_gap_eV": 0.0, "states_at_fermi_level_per_eV_per_atom": 1.13, "unenhanced_sommerfeld_coefficient_mJ_per_K2_per_mol_of_atoms": 2.67, "density_g_per_cm3": 18.45, "volume_Å3_per_atom": 15.12, "magnetic_order": "none", "formation_energy_with_spin_orbit_eV_per_atom": -0.348, "band_gap_with_spin_orbit_eV": 0.0, "states_at_fermi_level_with_spin_orbit_per_eV_per_atom": 1.1, "dimensions_of_bonding": 3, "is_polar": false, "nearest_neighbours_Å": {"Pt–Pt": 2.73, "Ti–Pt": 2.73, "Pd–Pt": 2.77}, "neighbours": {"Ti": "12 Pt (8 at 2.73 and 4 at 2.77 Å) [cuboctahedron]", "Pd": "12 Pt (4 at 2.77, 4 at 2.78 and 4 at 2.83 Å) [cuboctahedron]", "Pt1": "8 Pt at 2.73 Å and 4 Ti at 2.77 Å [cuboctahedron]", "Pt2": "8 Pt (4 at 2.77 and 4 at 2.81 Å) and 4 Pd at 2.78 Å [cuboctahedron]", "Pt3": "4 Pd at 2.77 Å and 8 Pt (4 at 2.80 and 4 at 2.81 Å) [cuboctahedron]", "Pt4": "2 Ti at 2.73 Å, 8 Pt (2 at 2.73, 4 at 2.77 and 2 at 2.80 Å) and 2 Pd at 2.83 Å [cuboctahedron]"}, "shortest_distances_of_other_pairs_Å": {"Ti–Ti": 3.92, "Pd–Pd": 3.92, "Ti–Pd": 3.94}, "lowest_mixture_of_other_formulas": [{"formula": "TiPt8", "space_group": "I4/mmm", "share_of_atoms": 0.75, "formation_energy_eV_per_atom": -0.487, "structure_is_from": "the Materials Project"}, {"formula": "Pd5Pt3", "space_group": "R-3m", "share_of_atoms": 0.167, "formation_energy_eV_per_atom": -0.035, "structure_is_from": "Alexandria"}, {"formula": "Pd3Pt", "space_group": "Cmmm", "share_of_atoms": 0.083, "formation_energy_eV_per_atom": -0.026, "structure_is_by_analogy": true}], "energy_above_that_mixture_meV_per_atom": 17}, "structure": {"cell": {"a": 3.921, "c": 11.803}, "sites": [["Ti", "1a", 0, 0, 0], ["Pd", "2g", 0, 0, 0.3336], ["Pt", "1c", 0.5, 0.5, 0], ["Pt", "2e", 0, 0.5, 0.5], ["Pt", "2h", 0.5, 0.5, 0.3299], ["Pt", "4i", 0, 0.5, 0.161]], "relaxed_in": "r²SCAN", "before_relaxation": {"source": "a calculated one from the Alexandria database", "space_group": "P4/mmm", "cell": {"a": 3.95, "c": 11.917}, "sites": [["Ti", "1a", 0, 0, 0], ["Pd", "2g", 0, 0, 0.3337], ["Pt", "1c", 0.5, 0.5, 0], ["Pt", "2e", 0, 0.5, 0.5], ["Pt", "2h", 0.5, 0.5, 0.3294], ["Pt", "4i", 0, 0.5, 0.1605]]}}, "notes_on_the_results": {"notes": ["No lower state came from starting with parallel or opposed spins. The first, coarse run had moments, which died in the relaxation."]}, "run_times": {"relaxation_and_ground_state": ["The learned potential PET-MAD, first guess at the structure, which DFT may not use (12 atoms): 16 s on 4 vCPUs (AMD EPYC).", "r²SCAN single point, 17 runs (12 atoms): from 11 s (196 k-points, light settings) to 27 s (243 k-points, spin-polarised, light settings) on 4 vCPUs (AMD EPYC), summing to 5.6 min.", "r²SCAN single point, 5 runs (spin-polarised, light settings): from 12 s (12 atoms, 243 k-points) to 25 s (24 atoms, 100 k-points) on 16 vCPUs, summing to 87 s.", "r²SCAN relaxation, 2 runs (12 atoms, 196 k-points, spin-polarised, 5 steps): 16 to 21 s each on 16 vCPUs (AMD EPYC).", "r²SCAN single point with band energies (12 atoms, 256 k-points, bands at 126 k-points): 15 s on 16 vCPUs (AMD EPYC).", "r²SCAN single point with density of states (12 atoms, 128 k-points, 1,024-point k-mesh for the density of states): 11 s on 16 vCPUs (AMD EPYC).", "r²SCAN+SOC single point with density of states (12 atoms, 128 k-points, 1,024-point k-mesh for the density of states): 30 s on 16 vCPUs (Intel Xeon).", "Together these used 72 vCPU-minutes."]}}